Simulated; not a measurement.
{"formula": "ZnWO4", "space_group": "P2/c", "property": "sound speeds, the Debye temperature, and rough estimates of the thermal conductivity", "method": {"name": "Christoffel's equation for sound, starting from the crystal as relaxed in rVV10", "program": "VASP 6.6.1", "run_in": "rVV10", "by_quantity": ["Debye temperature, longitudinal speed of sound, transverse speed of sound: rVV10, from the elastic constants"], "in_general": "The elastic constants, from strained cells in the ground state's own method, give the speeds and the Debye temperature. Cahill's model gives the conductivity of a glass, and Slack's formula a rough one for the crystal, with no scattering calculated and the anharmonicity guessed from Poisson's ratio. In our test on 51 measured crystals, with r²SCAN's elastic constants, Slack's was typically off by a factor of 2.6, either way. The ground state's own program gives the stresses. Our own scripts fit the elastic constants to them, and apply the published formulas."}, "values": {"longitudinal_sound_speed_of_a_polycrystal_in_km/s": 5.3, "shear_sound_speed_of_a_polycrystal_in_km/s": 2.57, "Debye_mean_of_the_sound_speeds_in_km/s": 2.85, "highest_sound_speed_in_any_direction_in_km/s": 5.97, "lowest_sound_speed_in_any_direction_in_km/s": 1.75, "acoustic_impedance_of_a_polycrystal_in_MRayl": 40.2, "Debye_temperature_from_the_elastic_constants_in_K": 377, "least_lattice_thermal_conductivity_at_300_K_by_Cahill's_model_in_W/(m_K)": 1.0, "lattice_thermal_conductivity_at_300_K_by_Slack's_formula_in_W/(m_K)": 2.7}, "structure": {"cell": {"a": 4.724, "b": 5.812, "c": 4.991, "beta": 90.55}, "sites": [["Zn", "2e", 0, 0.1808, 0.25], ["W", "2f", 0.5, 0.6827, 0.25], ["O", "4g", 0.2444, 0.1231, 0.597], ["O", "4g", 0.2824, 0.3948, 0.0632]], "relaxed_in": "rVV10", "starting_structure": "a measured one from the Crystallography Open Database"}, "notes_on_the_results": {"notes": ["Sound, from the elastic constants by VASP's rVV10: in a polycrystal 5.30 km/s lengthwise and 2.57 in shear, from a bulk modulus of 147 GPa, a shear modulus of 50.0 GPa and a density of 7.59 g/cm³. Its acoustic impedance is 40.2 MRayl.", "The three waves' speeds in km/s are 5.36, 2.93 and 1.76 along a; 5.08, 2.88 and 1.75 along b; 5.95, 2.94 and 2.88 along c. Over all directions they range from 1.75 to 5.97.", "Debye temperature: 377 K, from a mean speed of 2.85 km/s, which is over the single crystal's directions and weights the slowest waves most.", "Cahill's model gives 1.00 W/(m K) at 300 K for the conductivity that its lattice would have as a glass, which is roughly the least that it could have.", "Slack's formula gives 2.7 W/(m K) at 300 K, for 12 atoms in the primitive cell and a Grüneisen parameter of 2.11, which is only guessed from Poisson's ratio, 0.35. No scattering of phonons was calculated."]}, "run_times": {"this_calculation": ["The learned potential PET-OMat, finite-difference Hessian to precondition DFT's relaxation, 9 runs (12 atoms): 10 to 11 s each on 4 vCPUs (AMD EPYC), summing to 94 s.", "VASP, rVV10 relaxation in a fixed cell for the elastic constants, 9 runs (12 atoms, 150 k-points): from 2.4 min (2 steps) to 8.9 min (5 steps) on 16 vCPUs, summing to 47 min.", "Together these used 13 vCPU-hours."]}}